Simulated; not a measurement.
{"step": "Al(C2H5)2Cl* → Al(C2H5)Cl* + C2H5*", "face": "γ-TiAl(110)", "about": "Part of a network of reactions for the thermal atomic layer deposition of TiAl on itself. The slab was cut from the crystal at rev-vdW-DF2's lattice (a = 2.808, c = 4.064 Å), and is 8.4 Å thick, with its lowest 57% of atoms held and Al outermost. Its indices are those of the usual four-atom cell, whose a is √2 times that one. In rev-vdW-DF2 it had the lowest surface energy, by only 1 to 3%, of 8 endings of 5 low-index faces that aren't polar, each in its smallest cell, at chemical potentials midway between those of the film's equilibria with its two neighbouring solids. In rev-vdW-DF2's tests of this slab with Cl, CO and an adatom, a finer k-mesh than the energies' moved an energy of adsorption by up to 0.02 eV (1.3%), a wider cell (where the site was the same) by 0.02 eV (1.4%), and more held layers by 0.09 eV (6.0%), where the percentages are of those energies' mean size. The film is taken to be this form of the crystal, though it may grow in another, or be amorphous. The clean slab has no moment in rev-vdW-DF2, but r²SCAN+rVV10 has a magnetic state that is 5 meV an atom lower, which isn't used.", "method": "Plane-wave PAW DFT in our DFT code. rev-vdW-DF2 made the structures and vibrations, from starts that learned potentials proposed, and r²SCAN+rVV10, optB88-vdW and RPBE are single points on those structures. optB88-vdW is close kin to rev-vdW-DF2, so their agreement shows little, and RPBE has no dispersion, so it binds large fragments too weakly. A star marks what is adsorbed. Each fragment is alone in its cell on a clean face, where a film that grows is crowded and rough. Energies are electronic, with no zero-point energy unless they say so. The slab is Al48Ti36, with its lowest 48 atoms held, in a cell of 1.37 nm² by 27.5 Å, with a dipole correction. Its k-mesh is 2×2 shifted for structures and 3×3 for energies, which are extrapolated from a Gaussian smearing of 0.2 eV. Each energy had a search for lower electronic states. rev-vdW-DF2's also tested for a magnet, and the other methods have spin only where it found one. Wavenumbers are with the slab held still, so by the reduced mass the stretch of a bond to one of its atoms is too low, by up to about half where that atom is much the lighter. Reactants and products are each at their lowest found, and apart, from runs that aren't among those timed here. Free molecules and solids were relaxed in rev-vdW-DF2 too, in cells and meshes of their own, and each method has one cutoff for them and the slab. Atoms count as bonded within 1.22 times the sum of their covalent radii plus 0.1 Å, and hollows of different stacking aren't told apart.", "search": "The learned potential PET-MAD began 18 scans and 40 guesses with the bonds half made, and refined the lowest, which it also tried at 24 other places. Another learned potential climbed from 32 copies of the lowest tops. DFT tried 3 of the lowest paths, and a lower one may exist. Moves between sites and conformers are taken to be faster than the step. One calculator jumped between all these structures, which is the likely cause of any warning on its trajectory's energy.", "known_errors": ["Against 15 barriers of small molecules on Ru, Rh, Ir and NiAl, derived from measurements (three are those of functionals that match molecular beams, one of them RPBE), the mean absolute error was 0.41 eV (46% of the mean size) in rev-vdW-DF2, 0.50 (55%) in r²SCAN+rVV10, 0.35 (39%) in optB88-vdW and 0.16 (18%) in RPBE. On average rev-vdW-DF2 put the 7 from the gas 0.56 eV (77%) too low, the 5 splittings on the surface 0.29 eV (31%) too low and the 3 recombinations 0.28 eV (22%) too high. In rev-vdW-DF2, 29 differences between them of over 0.2 eV (0.87 on average) were 58% off, and 86% had the right sign. So rev-vdW-DF2 missed our pass mark (0.2 eV and 25%, with differences under 50% off and 85% right in sign). RPBE met it. Trends between faces are barely tested. No measured case had a halogen, a precursor or a large ligand, or was on Mo or a silicide.", "In all 26 whole reactions that were checked against tabulated enthalpies (of metal halides, carbonyls and RuO₄), all four methods put the way from the gaseous precursor to the film too far uphill, by a mean 1.6 to 1.9 eV a molecule (47% to 57% of the mean size). Their spread doesn't show this error, and how it's shared among the steps is unknown.", "A random 162 steps were searched again on PET-MAD alone, about three times as hard and from another seed. In rev-vdW-DF2 its top was over 0.1 eV lower (about 14% of a typical barrier) in 24, and that much higher in 11. Only 10 of the lower ones were converged saddles that lead to the products, and those were at most 0.5 eV lower.", "As a test of the program alone, VASP made r²SCAN+rVV10 single points on the same structures for 1099 steps of smaller fragments without spin. Its barriers differed from our DFT code's by a mean 0.004 eV (0.6% of their mean size), and by at most 0.03."], "outcome": "The top is a saddle that was converged on DFT's forces, with a negative curvature along its mode. DFT relaxations from its two sides gave the structures before and after it. Those could stop at 0.05 eV/Å, so either may be a shelf and no true minimum.", "top_above_the_reactants_eV": {"rev-vdW-DF2": 0.07, "r²SCAN+rVV10": 0.1, "optB88-vdW": 0.07, "RPBE": 0.09, "range": "0.03 eV, of values near zero (0.03 eV without RPBE)"}, "top_above_the_free_molecule_eV": {"rev-vdW-DF2": -1.42, "r²SCAN+rVV10": -1.57, "optB88-vdW": -1.42, "RPBE": -0.36, "range": "1.21 eV, 101% of their mean size (0.15 eV without RPBE)", "signs": "agree"}, "reaction_energy_eV": {"rev-vdW-DF2": -0.02, "r²SCAN+rVV10": 0.06, "optB88-vdW": -0.04, "RPBE": -0.21, "range": "0.27 eV, of values near zero (0.10 eV without RPBE)", "signs": "differ"}, "rates": {"about": "By transition-state theory, at kT/h over the highest in free energy of the top and the two sides, with no tunnelling, diffusion or count of equivalent paths. Where two fragments meet, a constant is per site, and is to be multiplied by both coverages. The adsorbate's atoms vibrate harmonically on a rigid slab, with imaginary modes and those under 50 cm⁻¹ raised to that, which understates the entropy of what is loosely bound.", "°C": [200, 300, 400], "forward": {"rev-vdW-DF2_zero_point_change_to_the_top_eV": -0.01, "rev-vdW-DF2_prefactor_over_the_top_at_300_°C_per_s": "3.6e+12", "log10_rate_constant_per_s": {"rev-vdW-DF2": [11.9, 12.1, 12.1], "r²SCAN+rVV10": [11.6, 11.8, 11.9], "optB88-vdW": [12.0, 12.1, 12.2], "RPBE": [11.7, 11.9, 12.0], "range": [0.4, 0.3, 0.3], "range_without_RPBE": [0.4, 0.3, 0.3]}}, "backward": {"rev-vdW-DF2_zero_point_change_to_the_top_eV": 0.0, "rev-vdW-DF2_prefactor_over_the_top_at_300_°C_per_s": "4.1e+11", "log10_rate_constant_per_s": {"rev-vdW-DF2": [10.7, 10.8, 11.0], "r²SCAN+rVV10": [11.2, 11.3, 11.3], "optB88-vdW": [10.5, 10.7, 10.8], "RPBE": [8.4, 9.0, 9.4], "range": [2.8, 2.3, 1.9], "range_without_RPBE": [0.7, 0.6, 0.5]}}, "from_the_gas": {"about": "Of an ideal gas that is trapped at every collision, and then either leaves or takes this step, on 15 sites a nm².", "collisions_per_site_and_s_at_10_Pa": [7400.0, 6700.0, 6200.0], "log10_chance_per_collision": {"rev-vdW-DF2": [0.0, 0.0, 0.0], "r²SCAN+rVV10": [0.0, 0.0, 0.0], "optB88-vdW": [0.0, 0.0, 0.0], "RPBE": [-2.2, -2.7, -3.0], "range": [2.2, 2.7, 3.0], "range_without_RPBE": [0.0, 0.0, 0.0]}}}, "in_rev-vdW-DF2": {"apart": {"Al(C2H5)2Cl*": "Al to 4 Al and 1 Ti; C to 1 Al; Cl to 1 Al", "Al(C2H5)Cl*": "Al to 4 Al and 1 Ti; Cl to 1 Al", "C2H5*": "C to 1 Al"}, "along_the_path": {"before": {"eV_against_the_top_on_the_structures_mesh": -0.01, "parting_Al1–C9_Å": 2.31, "bonded": "Al to 3 Al and 1 Ti; C to 1 Al; Cl to 1 Al"}, "top": {"eV_against_the_top_on_the_structures_mesh": 0.0, "parting_Al1–C9_Å": 2.55, "bonded": "Al to 4 Al and 1 Ti; C to 1 Al; Cl to 1 Al"}, "after": {"eV_against_the_top_on_the_structures_mesh": -0.04, "parting_Al1–C9_Å": 3.2, "bonded": "Al to 4 Al and 1 Ti; C to 1 Al; Cl to 1 Al"}}, "at_the_top": {"bonds_to_the_slab_Å": {"Al1–Al(s)": [2.66, 2.83, 3.03, 3.12], "Al1–Ti(s)": [2.74], "C9–Al(s)": [2.11], "Cl16–Al(s)": [2.37]}, "own_bonds_Å": {"Al1–C2": 2.0, "C2–C5": 1.53, "Al1–C9": 2.55, "C9–C12": 1.53, "Al1–Cl16": 2.45}, "bader_charge_e": -1.25, "bader_charges_e": {"Al1": 1.11, "C2": -0.64, "C5": 0.02, "C9": -0.73, "C12": 0.02, "Cl16": -0.87}, "work_function_eV": {"clean": 4.29, "with_it": 4.31}, "d_band_centre_of_the_bonded_atoms_when_clean_eV": 1.13, "largest_move_of_a_slab_atom_Å": 0.3, "wavenumbers_cm-1": "41i 45 69 72 74 89 122 137 153 154 186 215 234 243 251 292 378 511 571 604 869 892 930 937 979 986 1153 1161 1194 1205 1355 1356 1385 1392 1418 1432 1440 1451 2868 2885 2894 2896 2937 2939 2953 2962 2977 2983", "structure_Å": "Al1 0.00 0.00 1.51; C2 1.17 0.30 3.10; H3 1.75 1.24 2.97; H4 0.50 0.49 3.96; C5 2.12 -0.86 3.42; H6 1.57 -1.81 3.55; H7 2.70 -0.68 4.34; H8 2.86 -1.02 2.61; C9 -1.86 1.52 2.37; H10 -1.59 0.70 3.06; H11 -2.97 1.50 2.43; C12 -1.31 2.84 2.92; H13 -1.81 3.71 2.46; H14 -0.23 2.95 2.74; H15 -1.48 2.93 4.01; Cl16 -1.39 -1.79 2.43; Ti(s) 0.15 -0.11 -1.22; Al(s) -1.90 -1.58 0.12; Al(s) 2.27 -1.51 -0.02; Al(s) -1.93 1.34 0.27; Al(s) 2.28 1.28 -0.02"}}, "notes": ["No barrier was sought between the gas and its adsorbed state."], "run_times": ["a search for a fragment's poses with the learned potential PET-MAD (100 atoms): 990 s on 16 vCPUs (Intel Xeon).", "a search for a step's saddles with the learned potential PET-MAD (100 atoms): 1,343 s on 16 vCPUs (AMD EPYC).", "rev-vdW-DF2 search for a saddle and its ends in our DFT code, with the learned potential PET-MAD choosing the steps (100 atoms): 694 s on 16 vCPUs (Intel Xeon).", "rev-vdW-DF2 relaxation of a slab in our DFT code (84 atoms): 24 s on 16 vCPUs (AMD EPYC).", "rev-vdW-DF2 single point on a slab in our DFT code, with a search for lower electronic states, 3 runs (84 to 100 atoms): 22 to 1,078 s each on 16 vCPUs (AMD EPYC, Intel Xeon).", "r²SCAN+rVV10 single point on a slab in our DFT code, with a search for lower electronic states, 2 runs (84 to 100 atoms): 122 to 177 s each on 16 vCPUs (AMD EPYC).", "optB88-vdW single point on a slab in our DFT code, with a search for lower electronic states, 2 runs (84 to 100 atoms): 37 to 79 s each on 16 vCPUs (AMD EPYC, Intel Xeon).", "RPBE single point on a slab in our DFT code, with a search for lower electronic states, 2 runs (84 to 100 atoms): 27 to 45 s each on 16 vCPUs (AMD EPYC).", "searches for saddles and their ends with a learned potential, and not DFT (100 atoms): 31 s on one shared H100.", "rev-vdW-DF2 force constants of an adsorbate by finite differences in our DFT code, 3 runs (100 atoms): 431 to 1,383 s each on 16 vCPUs (AMD EPYC, Intel Xeon)."]}